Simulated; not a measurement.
{"formula": "Ba2MnAs2", "space_group": "Ibam", "property": "altermagnetism and spin splitting", "method": {"name": "r²SCAN+rVV10", "program": "dft", "known_error": "Its classing of a given order agreed with a second analysis for all 137 antiferromagnets in our tests, so it is as sure as the calculated order and structure."}, "notes": ["The remaining notes are on the crystal's structure and ground state.", "Without a U, the gap in r²SCAN+rVV10 of a compound with moments on an open d shell can be several times too narrow.", "r²SCAN+rVV10 can choose the wrong magnetic order, or give one to a crystal that really has none."], "values": {"is_altermagnet": false, "largest_spin_moment_within_a_sphere_μB": 4.03}, "structure": {"cell": {"a": 6.999, "b": 13.451, "c": 6.474}, "sites": [["Ba", "8j", 0.1846, 0.3579, 0], ["Mn", "4a", 0, 0, 0.25], ["As", "8j", 0.2025, 0.1069, 0]], "relaxed_in": "r²SCAN+rVV10", "starting_structure": "a calculated one from the Alexandria database"}, "ground_state": {"method": "r²SCAN+rVV10", "program": "dft", "energy_above_hull_meV_per_atom": 0, "magnetic_order": "antiferromagnetic"}, "notes_on_the_results": {"notes": ["In the calculated order, spins are opposed in all of the Mn–Mn pairs at 3.24 Å. The real crystal's pattern can be another.", "It isn't an altermagnet, since a translation takes one spin's atoms to the other's, which makes the two spins' bands the same at every k-point. None of the orders that were searched is one."]}}